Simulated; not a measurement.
{"formula": "C6H20CuMnO16", "space_group": "P-1", "property": "Bader charges", "method": {"name": "r²SCAN+U+rVV10 (U = 1.7 eV on Mn), with Bader's analysis of the density", "program": "our DFT code", "known_error": "In our tests on over 100 crystals, our DFT code's and VASP's mean charges of an element differed by 0.01 e in the median, and by about 0.3 e at most, in perchlorates, where our DFT code's match a calculation with all the electrons."}, "notes": ["Sites are numbered by element in the order of the structure's list, and are given only where an element's atoms differ by 0.05 e or more.", "A Bader charge is not an oxidation state: in a salt it's usually smaller, and in an alloy it also counts how the atoms share the space.", "Our own script averages the atoms' charges, and gives any maximum of the density on a bond between two like atoms of a non-metal or metalloid to those atoms.", "The remaining notes are on the crystal's structure and ground state.", "r²SCAN binds monovalent Cu in oxides too weakly against divalent Cu and the metal, by about 0.1 eV for each Cu atom in our test against measurement. So it makes Cu₂O unstable against CuO and Cu, though the real one is stable.", "r²SCAN+U+rVV10 can choose the wrong magnetic order, or give one to a crystal that really has none."], "caution": "The crystal's structure or ground state is in some doubt; see the notes after the results.", "structure": {"cell": {"a": 5.217, "b": 7.431, "c": 10.147, "alpha": 106.65, "beta": 97.81, "gamma": 96.32}, "sites": [["Cu", "1a", 0, 0, 0], ["Mn", "1b", 0, 0, 0.5], ["H", "2i", 0.1511, 0.5496, 0.3006], ["H", "2i", 0.2354, 0.9739, 0.7412], ["H", "2i", 0.2637, 0.4748, 0.1418], ["H", "2i", 0.2645, 0.9621, 0.2792], ["H", "2i", 0.2841, 0.3591, 0.684], ["H", "2i", 0.2792, 0.2837, 0.8821], ["H", "2i", 0.3232, 0.7991, 0.6362], ["H", "2i", 0.3495, 0.3271, 0.5314], ["H", "2i", 0.4104, 0.8456, 0.3661], ["H", "2i", 0.4774, 0.1748, 0.9454], ["C", "2i", 0.133, 0.6295, 0.8709], ["C", "2i", 0.1429, 0.427, 0.2098], ["C", "2i", 0.2808, 0.2804, 0.2538], ["O", "2i", 0.1789, 0.8753, 0.6493], ["O", "2i", 0.2033, 0.7925, 0.9618], ["O", "2i", 0.2456, 0.1086, 0.1747], ["O", "2i", 0.2454, 0.8928, 0.3476], ["O", "2i", 0.2856, 0.5095, 0.8501], ["O", "2i", 0.302, 0.2614, 0.5978], ["O", "2i", 0.3008, 0.1586, 0.8907], ["O", "2i", 0.4386, 0.3356, 0.367]], "relaxed_in": "r²SCAN+U+rVV10 (U = 1.7 eV on Mn)", "starting_structure": "a measured one from the Crystallography Open Database"}, "values": {"mean_charges_e": {"Cu": 1.3, "Mn": 1.62, "H": 0.53, "C": 1.13, "O": -1.27}, "charges_of_unlike_sites_e": {"H1": 0.08, "H2": 0.64, "H3": 0.12, "H4": 0.64, "H5": 0.64, "H6": 0.63, "H7": 0.64, "H8": 0.65, "H9": 0.63, "H10": 0.64, "C1": 1.71, "C2": -0.04, "C3": 1.72, "O1": -1.3, "O2": -1.24, "O3": -1.24, "O4": -1.29, "O5": -1.28, "O6": -1.29, "O7": -1.26, "O8": -1.27}, "mean_basin_volumes_Å3": {"Cu": 9.3, "Mn": 10.2, "H": 2.5, "C": 6.1, "O": 16.0}}, "ground_state": {"method": "r²SCAN+U+rVV10", "program": "our DFT code", "energy_above_hull_meV_per_atom": 48, "magnetic_order": "ferrimagnetic", "kind_of_order_is_decided_in_this_method": false}, "notes_on_the_results": {"notes": ["The remaining notes are on the crystal's structure and ground state.", "The magnetic order is undecided, since the lowest states are too close to rank with confidence.", "The crystal has moments on Cu, which has no U, and in our tests on such compounds the gap in r²SCAN+U+rVV10 was typically a third of HSE06's."]}, "run_times": {"this_property": ["Our DFT code, r²SCAN+U+rVV10 single point with Bader charges (44 atoms, 128 k-points, spin-polarised): 1.7 min on 16 vCPUs (AMD EPYC)."]}}